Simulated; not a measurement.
{"formula": "YSc2AlO", "space_group": "P4/mmm", "property": "phonon-limited electrical resistivity", "method": {"name": "An attempt at harmonic phonons and their coupling to the electrons by linear response in r²SCAN, without spin–orbit coupling", "program": "dft", "known_error": "In our tests, several metals that have been made had an imaginary phonon in PBEsol, and of the 48 that didn't, three had one in r²SCAN."}, "values": {"resistivity_300K_microohm_cm": null}, "structure": {"cell": {"a": 4.407, "c": 4.688}, "sites": [["Y", "1a", 0, 0, 0], ["Sc", "2e", 0, 0.5, 0.5], ["Al", "1c", 0.5, 0.5, 0], ["O", "1b", 0, 0, 0.5]], "relaxed_in": "r²SCAN", "starting_structure": "a calculated one from the Alexandria database"}, "ground_state": {"method": "r²SCAN", "program": "dft", "energy_above_hull_meV_per_atom": 27, "magnetic_order": "none"}, "notes_on_the_results": {"notes": ["No value is given. In r²SCAN it has an imaginary harmonic phonon, of 8.3i meV at q = (0.5, 0.5, 0) in the reciprocal axes of the cell that is given. The crystal may distort, or be held by its atoms' own motion, or the functional may be wrong. In that phonon, Sc has 100% of the atoms' mean square displacement. That displacement is 100% in the plane of a and b. Of the mean square motion between Sc and its nearest neighbours (O), nearly all is across the bonds. There were 2 runs, in which the phonons' mesh, the k-points and the Fermi surface's mesh stood for supercells of the following widths. At 13, 40 and 88 Å, some phonons came out imaginary between the calculated wavevectors. At 16, 31 and 94 Å, a calculated phonon was imaginary, at 8.3i meV."]}, "run_times": {"this_property": ["r²SCAN single point, 2 runs (5 atoms): 6 s (5×5×5 k-mesh) and 6 s (896 k-points) on 4 vCPUs.", "r²SCAN relaxation (5 atoms, 392 k-points, 2 steps): 7 s on 4 vCPUs (Intel Xeon).", "r²SCAN DFPT electron–phonon coupling with its ground state, Boltzmann resistivity and Eliashberg equations, completed despite an imaginary phonon (5 atoms, 9×9×9 k-mesh, 3×3×3 q-mesh, 20×20×20 fine k- and q-mesh): 3.7 min on 60 vCPUs (Intel Xeon).", "r²SCAN DFPT electron–phonon coupling with its ground state, Boltzmann resistivity and Eliashberg equations, stopped early after an imaginary phonon (5 atoms, 256 k-points, 32-point q-mesh): 4.4 min on 16 vCPUs (Intel Xeon).", "Together these used 4.9 vCPU-hours."]}}